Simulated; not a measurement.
{"material": "amorphous SiO₂/largely crystalline HfO₂ with an oxide layer of Ac", "family": "dipole layers between amorphous silica and largely crystalline hafnia", "design": {"dopant": "Ac", "codopant": null, "share": 50}, "added_cations_1e14_per_cm2": {"Ac": 7.26}, "method": "Learned potentials made this structure. NEP89 quenched the two films, and PET-MAD relaxed them, and then, with every mass set to 25 u, melted the middle of the stack at 5000 K, held it at 3200 K for 4.5 ps, cooled it to 1400 K in 9 ps and then to 100 K, and relaxed it. r²SCAN at 500 eV (PAW, Γ point, dipole correction) then relaxed it for up to 12 steps, towards 0.12 eV/Å. Atoms tagged 0 stayed where the potentials put them, and those tagged 2 moved as one body. The undoped stacks' and crystalline oxides' values were calculated beforehand in the DFT code, with the same PAW files. A threshold shift is the vacuum step of a blank, which is the same stack with a layer of HfO₂, less this stack's.", "check_against_measurements": "This method missed its check: for six elements, differences between mean shifts were 0.32 V off, where 0.25 was allowed and predicting no change gives 0.44. That supports a large change's direction, and not its size. The other quantities are unchecked. No measured shift was compared for Ac.", "limits": "There is no silicon channel, gate metal or fixed charge, and the layer was put at the interface by hand. The potentials have no explicit long-range electrostatics. PET-MAD's energies favour large dipoles more than r²SCAN's do, so it probably exaggerates differences between layers. The slab's free faces can set its gap. The melt's height is fixed by an assumed volume for each oxide, which the added thickness mostly repeats.", "note": "This is one small glass. Its step scatters from glass to glass by 0.6 to 1.2 V, depending on the layer, so only the mean of many is a prediction. A state's shares are as the DFT code divides it among the atoms, and another division would give other shares.", "zero_of_the_shifts": "The blank only adds HfO₂ to HfO₂, which should shift nothing, yet its vacuum step lies 0.26 ± 0.05 V from that of the stack with no layer, for an unknown cause. So the zero of these shifts is unsure by about that much, and those from the blank were mostly more negative than the measured ones.", "threshold_shift_of_all_cells_V": {"mean": -0.705, "standard_error": 0.076, "cells": 128, "mean_from_the_stack_with_no_layer": -0.44}, "r2SCAN": {"vacuum_step_hafnia_less_silica_eV": 0.07, "slab_gap_eV": 3.407, "highest_filled_state_shares": {"Si": 0.0, "O": 0.95, "Hf": 0.02, "Ac": 0.03}, "lowest_empty_state_shares": {"Si": 0.34, "O": 0.61, "Hf": 0.0, "Ac": 0.05}, "threshold_shift_V": -1.854, "largest_force_left_eV_per_angstrom": 0.11, "dopants": {"Ac": {"effective_coordination_number": 5.45, "oxygen_bond_angstrom": 2.523, "share_of_its_oxygens_on_Si": 0.55, "share_of_its_oxygens_on_Hf": 0.48}}, "Si_O_Si_bridges": 40, "oxygens_on_one_Si": 16, "O_O_bonds": 0}, "structure_from_the_learned_potentials": {"cell_angstrom": [10.5, 10.5, 30.0], "elements": "Si Si Si O O Si O Si O O O O O Si O Si O Si O O O Si O O Si O O O O O Si Si Si O Si Si O Si O O O O Si O Si O O O O O Si Si O O O Si Si O O O Si O O Si O O O O O O O O O O Hf O Hf Hf Hf O O Hf O O O O O O Hf Hf O Hf Hf O O Hf Hf O O Hf Hf Hf O O O Hf O Hf O Hf Hf O O O O O Hf O O Hf O O O O O O O O O O Hf O O O O O Hf O O Hf O O O Hf Ac O Ac O O O O Ac O Ac O Ac Ac O Ac Ac O O O O", "tags": "01111111100001010101110111110010001100111110011111000000000100001001011121112222112112211221212212122121211122121112112211112121121122212122222111111111111111111111", "positions_angstrom": [[6.223, 4.49, 6.576], [5.484, 4.616, 9.433], [8.646, 2.374, 11.008], [2.807, 4.86, 14.291], [9.345, 8.773, 13.236], [2.564, 5.414, 10.077], [1.146, 4.658, 9.624], [10.172, 7.526, 12.615], [0.944, 7.001, 13.468], [4.187, 0.811, 5.925], [7.568, 8.087, 6.027], [6.368, 3.982, 8.104], [7.666, 4.291, 5.828], [3.949, 9.672, 11.3], [9.73, 7.758, 7.508], [5.896, 3.139, 12.092], [4.166, 2.169, 8.119], [4.245, 0.949, 13.663], [9.373, 4.705, 7.762], [9.879, 1.996, 11.947], [5.43, 1.79, 12.835], [1.098, 10.192, 16.234], [4.89, 8.663, 6.38], [5.172, 4.331, 12.928], [8.83, 5.917, 15.903], [3.884, 4.979, 9.188], [9.16, 6.263, 12.434], [6.808, 9.047, 10.58], [3.679, 10.112, 8.219], [10.27, 10.38, 7.236], [7.31, 10.305, 9.52], [9.988, 9.17, 8.249], [6.169, 7.696, 6.836], [6.127, 0.39, 8.4], [5.906, 7.75, 9.954], [3.861, 5.33, 13.118], [9.416, 6.224, 5.478], [9.2, 7.764, 5.973], [9.322, 3.354, 9.878], [2.889, 5.164, 11.688], [4.347, 9.955, 12.841], [0.18, 8.012, 11.116], [1.477, 8.336, 10.23], [8.571, 9.499, 8.926], [10.389, 3.931, 8.775], [4.534, 8.252, 10.664], [7.84, 1.093, 10.353], [4.555, 6.721, 13.524], [2.283, 6.991, 9.845], [6.879, 8.836, 15.015], [9.216, 4.729, 6.132], [3.746, 9.859, 6.598], [6.428, 7.874, 8.459], [5.076, 3.48, 5.97], [2.205, 9.547, 6.058], [0.645, 10.102, 5.902], [0.906, 2.618, 6.233], [0.977, 9.071, 8.87], [0.717, 1.18, 5.43], [5.489, 3.413, 10.519], [3.995, 2.358, 6.499], [5.842, 6.102, 6.537], [2.51, 2.918, 6.107], [4.596, 0.791, 8.882], [4.403, 0.52, 10.464], [0.59, 2.769, 7.853], [10.373, 3.712, 5.556], [2.339, 9.419, 11.132], [10.183, 8.895, 5.207], [10.065, 5.074, 15.315], [7.542, 3.17, 11.964], [6.03, 6.091, 10.173], [9.75, 4.648, 22.971], [6.169, 6.163, 19.041], [8.307, 9.239, 16.242], [6.557, 3.587, 19.503], [1.001, 0.513, 23.264], [6.25, 8.422, 24.361], [2.746, 3.175, 24.363], [6.25, 9.895, 22.971], [4.455, 3.238, 20.924], [7.97, 10.224, 19.151], [6.249, 1.923, 22.778], [1.002, 0.712, 21.113], [4.39, 8.319, 20.045], [4.498, 1.878, 24.736], [1.0, 1.883, 24.736], [2.761, 0.321, 19.152], [9.965, 2.082, 20.706], [9.75, 3.177, 24.363], [2.751, 9.898, 22.977], [9.702, 7.491, 20.608], [6.247, 3.174, 24.362], [9.405, 3.619, 19.511], [1.0, 7.131, 24.736], [9.753, 8.426, 24.365], [6.058, 1.932, 20.684], [2.75, 1.926, 22.778], [6.131, 0.622, 19.164], [4.5, 0.511, 23.262], [4.497, 5.76, 23.256], [7.97, 5.034, 19.226], [6.253, 7.172, 22.774], [4.53, 5.955, 21.131], [7.996, 1.879, 24.734], [0.93, 10.007, 19.317], [7.547, 6.025, 14.901], [2.913, 1.88, 20.517], [8.001, 7.128, 24.73], [0.999, 5.765, 23.26], [6.094, 7.434, 20.652], [0.996, 4.325, 24.789], [7.679, 8.645, 20.625], [8.177, 5.081, 17.187], [2.73, 5.734, 19.207], [4.498, 4.32, 24.784], [0.858, 4.774, 19.341], [1.21, 8.44, 20.529], [9.756, 1.928, 22.779], [2.75, 8.424, 24.363], [0.942, 6.016, 21.131], [4.593, 4.689, 17.231], [1.228, 3.195, 20.541], [8.052, 1.088, 20.961], [7.998, 4.321, 24.785], [8.014, 6.05, 21.035], [9.752, 9.898, 22.976], [9.95, 0.963, 19.04], [1.039, 4.032, 17.504], [6.249, 4.645, 22.971], [2.816, 7.158, 20.679], [9.633, 8.949, 19.18], [4.501, 7.126, 24.73], [2.748, 7.175, 22.776], [9.76, 7.177, 22.777], [2.773, 1.542, 13.356], [7.998, 5.76, 23.258], [4.49, 0.722, 21.204], [2.747, 4.648, 22.974], [8.0, 0.51, 23.263], [4.502, 9.568, 24.788], [7.998, 9.57, 24.788], [1.002, 9.574, 24.793], [4.546, 4.526, 19.311], [1.834, 7.186, 15.709], [10.06, 10.336, 15.67], [3.032, 3.077, 16.25], [7.011, 8.781, 17.807], [8.131, 0.505, 17.24], [0.255, 2.484, 14.557], [1.886, 9.519, 14.996], [7.041, 7.512, 13.111], [9.321, 7.429, 16.284], [0.612, 0.431, 13.266], [4.478, 0.944, 15.28], [9.765, 2.488, 16.704], [5.751, 6.628, 16.579], [1.261, 9.13, 17.457], [4.518, 10.07, 17.611], [0.32, 4.362, 13.165], [3.875, 7.966, 16.671], [3.444, 2.871, 18.724], [1.533, 1.155, 16.736], [9.816, 6.163, 19.11]]}, "structure_after_r2SCAN": {"cell_angstrom": [10.5, 10.5, 30.0], "elements": "Si Si Si O O Si O Si O O O O O Si O Si O Si O O O Si O O Si O O O O O Si Si Si O Si Si O Si O O O O Si O Si O O O O O Si Si O O O Si Si O O O Si O O Si O O O O O O O O O O Hf O Hf Hf Hf O O Hf O O O O O O Hf Hf O Hf Hf O O Hf Hf O O Hf Hf Hf O O O Hf O Hf O Hf Hf O O O O O Hf O O Hf O O O O O O O O O O Hf O O O O O Hf O O Hf O O O Hf Ac O Ac O O O O Ac O Ac O Ac Ac O Ac Ac O O O O", "tags": "01111111100001010101110111110010001100111110011111000000000100001001011121112222112112211221212212122121211122121112112211112121121122212122222111111111111111111111", "positions_angstrom": [[6.223, 4.49, 6.576], [5.479, 4.622, 9.41], [8.664, 2.319, 10.961], [2.811, 4.5, 14.068], [9.219, 8.389, 13.372], [2.573, 5.396, 10.001], [1.166, 4.641, 9.553], [10.115, 7.305, 12.547], [0.944, 6.716, 13.245], [4.187, 0.811, 5.925], [7.568, 8.087, 6.027], [6.368, 3.982, 8.104], [7.666, 4.291, 5.828], [3.999, 9.607, 11.236], [9.73, 7.758, 7.508], [5.957, 3.107, 11.999], [4.166, 2.169, 8.119], [4.367, 0.81, 13.467], [9.373, 4.705, 7.762], [9.885, 1.842, 11.849], [5.526, 1.741, 12.699], [1.255, 9.848, 15.995], [4.89, 8.663, 6.38], [5.283, 4.355, 12.8], [8.916, 5.491, 15.699], [3.901, 5.028, 9.084], [9.169, 6.07, 12.113], [6.789, 9.034, 10.562], [3.679, 10.112, 8.219], [10.27, 10.38, 7.236], [7.291, 10.282, 9.518], [9.988, 9.17, 8.249], [6.169, 7.696, 6.836], [6.127, 0.39, 8.4], [5.922, 7.728, 9.941], [3.833, 5.151, 12.992], [9.416, 6.224, 5.478], [9.2, 7.764, 5.973], [9.351, 3.324, 9.858], [2.957, 5.019, 11.541], [4.561, 9.803, 12.721], [0.136, 8.181, 11.19], [1.439, 8.331, 10.256], [8.571, 9.499, 8.926], [10.389, 3.931, 8.775], [4.511, 8.191, 10.552], [7.802, 1.088, 10.307], [4.292, 6.59, 13.507], [2.199, 6.964, 9.865], [6.826, 8.461, 14.889], [9.216, 4.729, 6.132], [3.746, 9.859, 6.598], [6.428, 7.874, 8.459], [5.076, 3.48, 5.97], [2.205, 9.547, 6.058], [0.645, 10.102, 5.902], [0.906, 2.618, 6.233], [0.977, 9.071, 8.87], [0.717, 1.18, 5.43], [5.481, 3.385, 10.445], [3.995, 2.358, 6.499], [5.842, 6.102, 6.537], [2.51, 2.918, 6.107], [4.596, 0.791, 8.882], [4.4, 0.496, 10.442], [0.59, 2.769, 7.853], [10.373, 3.712, 5.556], [2.386, 9.386, 11.095], [10.183, 8.895, 5.207], [10.09, 4.603, 15.09], [7.588, 3.17, 11.876], [6.05, 6.07, 10.154], [9.964, 4.104, 22.739], [6.385, 5.633, 18.876], [8.481, 8.815, 15.849], [6.756, 3.052, 19.275], [1.215, -0.031, 23.032], [6.464, 7.878, 24.129], [2.96, 2.631, 24.131], [6.464, 9.352, 22.74], [4.651, 2.682, 20.694], [8.187, 9.663, 18.857], [6.463, 1.379, 22.546], [1.199, 0.142, 20.874], [4.612, 7.768, 19.916], [4.712, 1.334, 24.504], [1.214, 1.34, 24.504], [2.994, -0.252, 18.929], [10.167, 1.507, 20.45], [9.963, 2.633, 24.131], [2.965, 9.354, 22.745], [9.918, 6.96, 20.386], [6.46, 2.63, 24.131], [9.592, 3.083, 19.316], [1.214, 6.588, 24.505], [9.967, 7.882, 24.133], [6.279, 1.394, 20.449], [2.964, 1.382, 22.546], [6.37, 0.107, 18.938], [4.713, -0.032, 23.031], [4.711, 5.216, 23.024], [8.164, 4.509, 19.024], [6.467, 6.628, 22.542], [4.748, 5.387, 20.927], [8.209, 1.335, 24.502], [1.155, 9.47, 19.048], [7.605, 5.614, 14.715], [3.137, 1.316, 20.255], [8.214, 6.585, 24.498], [1.213, 5.221, 23.028], [6.307, 6.897, 20.466], [1.21, 3.782, 24.558], [7.891, 8.093, 20.389], [8.298, 4.649, 16.996], [2.927, 5.162, 19.038], [4.712, 3.776, 24.552], [1.042, 4.248, 19.162], [1.457, 7.872, 20.229], [9.97, 1.384, 22.548], [2.964, 7.88, 24.131], [1.129, 5.472, 20.931], [4.726, 4.295, 17.045], [1.444, 2.616, 20.272], [8.27, 0.532, 20.756], [8.212, 3.777, 24.554], [8.228, 5.496, 20.845], [9.966, 9.354, 22.744], [10.145, 0.427, 18.773], [1.175, 3.591, 17.313], [6.463, 4.101, 22.739], [3.052, 6.616, 20.451], [9.862, 8.427, 19.011], [4.715, 6.583, 24.498], [2.962, 6.631, 22.544], [9.974, 6.634, 22.545], [2.904, 1.322, 13.063], [8.212, 5.216, 23.027], [4.717, 0.181, 20.983], [2.96, 4.104, 22.742], [8.213, -0.034, 23.031], [4.716, 9.024, 24.556], [8.212, 9.026, 24.557], [1.216, 9.03, 24.561], [4.759, 3.976, 19.072], [2.2, 6.925, 15.376], [10.236, 10.024, 15.389], [3.095, 2.733, 16.016], [7.325, 8.27, 17.558], [8.283, 0.016, 16.955], [0.498, 2.147, 14.392], [2.106, 9.298, 14.733], [6.975, 7.104, 13.01], [9.412, 7.0, 16.052], [0.718, 0.174, 13.077], [4.631, 0.812, 15.057], [9.897, 2.046, 16.519], [5.955, 6.297, 16.536], [1.334, 8.691, 17.128], [4.776, 9.858, 17.227], [0.416, 4.085, 12.984], [4.091, 7.696, 16.57], [3.733, 2.27, 18.461], [1.686, 0.755, 16.62], [9.999, 5.638, 18.904]]}, "run_times": ["melt and quench of 2 cells with the learned potential PET-MAD, 64 runs (164 atoms): 2,915 to 5,634 s each on 4 vCPUs (AMD EPYC, Intel Xeon).", "r²SCAN relaxation, 128 runs (164 atoms): 361 to 2,056 s each on 16 vCPUs (AMD EPYC, Intel Xeon).", "HSE06 single point, 4 runs (164 atoms): 862 to 1,192 s each on 16 vCPUs (AMD EPYC)."]}